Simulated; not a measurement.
{"film": "amorphous InGaZnO₄", "defect": "one added H", "series": "Added H atoms in amorphous InGaZnO₄, from site to site", "method": "Plane-wave PAW DFT in our DFT code, at the one k-point (¼, ¼, ¼) and at the film's own fixed lattice. r²SCAN found the structures, with the middle of a smooth cutoff at 330 eV in the searches and then at 540 eV. HSE06, DD-PBE0 and HISS are single points at those structures, at 510 eV. DD-PBE0 has 1/ε∞ = 0.276 of exact exchange, by the film's calculated ε∞, and HISS is a double range-separated hybrid. An even number of electrons was relaxed without spin, and then tested for a lower magnetic state in r²SCAN, but in the hybrids only at saddles with a narrow gap. \"HSE06, relaxed\" is no single point, but has each structure converged again in HSE06. At each charge DFT relaxed starting structures about the site, and for a full shell that stayed there a learned potential proposed more. The lowest form at the site was taken, which needn't be the lowest in the cell. Where hops were searched, it then settled, step by step, into any lower minimum that it reaches with its electrons kept, either over less than 0.2 eV or, if that minimum is no hop away, by a way no higher than its lowest hop. Values are for the settled form unless they say otherwise. H was searched throughout one sphere, of radius 3.5 Å about an O, so its forms lie at different places. At +1 it's a hydroxyl. At −1 it was searched as H⁻ on metal, and separately as a hydroxyl beside two electrons that metals trap within 4.2 Å of the H, and a level takes the lower of those in each method unless it says otherwise. That second search mostly began by drawing two metals together as the O between them made way. It had no learned potential, hops or settling, so how fast its form arises is unknown, and charge 0 wasn't started from it. A hop moves an O or H by over 1.5 Å to another site, or changes what an H is bonded to. It keeps any trapped electrons at every minimum and saddle on its way, and in r²SCAN has a barrier back of at least 0.15 eV. Its barrier is r²SCAN's highest saddle over the start, with no zero-point energy or correction for images. Where it has several, those within 0.1 eV of that one were tested too, and some lower ones, as where its prefactor is large. Its rate adds the waiting time over any of them that lengthens the wait by a quarter or more in some method. An untested one may still be the slowest. A rate is along that one way, and counts no time in any minimum but the start. A hop's end may fall further. A single hop may be undone, so these aren't the activation energies of diffusion. Climbing-image nudged elastic bands (NEBs) ran towards the likeliest neighbouring minima. A saddle was sought at each hump, and any that converged was relaxed down both sides, until saddles, or NEBs with no hump, joined the two ends, or a few rounds had run. The lowest hops found are given, with each sort of end in turn. Rates are from harmonic transition-state theory with quantum modes and no thermal expansion, times Skodje and Truhlar's tunnelling factor for a parabolic barrier. A prefactor is one saddle's rate divided by exp(−barrier/kT), so it includes the zero-point energy, which the barrier leaves out. Every method's rate has r²SCAN's prefactor, in which any other mode within 15 cm⁻¹ of zero counts as 15. The modes are the whole cell's, at the lower cutoff. Structures and charges are r²SCAN's. In, Ga and Zn count as bonded to O within 2.65, 2.35 and 2.5 Å, and to H within 2.45, 2.2 and 2.25. A bond to O is broken or made if it passes that by 0.15 Å on both sides. Coordinates are in Å from the O, the vacant site, the H or the middle of two H.", "film's_making": "The film is modelled by 8 cubic, periodic and stoichiometric cells of 168 atoms, with no surface and no hydrogen of their own. A learned potential cooled each from a melt, at 10 K/ps from 1,900 to 700 K, at no pressure. r²SCAN relaxed the cells to zero pressure, though a cube keeps a shear stress of about 1 GPa, and aged them: it put a vacancy (neutral, and +2) or a proton at each O, or a hydride beside each metal atom, relaxed, undid that and relaxed again, and kept any form that was over 0.04 eV lower with no O–O or metal–metal bond. A wider search can still find lower ones. A sputtered or ALD film isn't made so, and its structure may differ.", "known_errors": "At 34 sites r²SCAN's search was repeated with twice the effort and another seed. Of their 50 lowest barriers, 37 stayed within 0.05 eV. The rest moved by a median of 24%, and three several-fold, mostly as the defect began in another form. At the full cutoff and with opposite finite differences, 12 hops' r²SCAN prefactors moved by 0.08 of a decade (root mean square; 20%), but the harmonic approximation itself wasn't tested. Converged again in cells eight times as large, in r²SCAN at the lower cutoff, 61 barriers moved by 0.10 eV (root mean square; 12% of their mean), and most where the defect rearranges the film widely. Nine more had saddles whose filled level lay over r²SCAN's conduction edge or within 0.3 eV of it, and at least four of those ionised. Even with their electrons kept at the defect, the nine fell by 25% on average (17% in HSE06 at those structures), and two by over 75%. At the same structures, 31 r²SCAN barriers differed in VASP by 0.05 eV (root mean square; 6%). Against the RPA at the same structures, 36 barriers of defects with H were on average 12% lower in r²SCAN, and 7 to 8% in HSE06 and DD-PBE0, while HISS's scattered by 12%. For 24 of bare vacancies, the root mean square difference was 5% in HSE06 and DD-PBE0, 10% in r²SCAN and 14% in HISS. ", "lab_check": "We found no measurement of single hops in a film, or of H⁻'s, so only H⁺'s long-range diffusion was tested. For H⁺ in crystalline In₂O₃, HSE06's diffusivity at 450 °C was 6 times the measured one, within our bar of 30 times, but its activation energy was 44% (0.21 eV) too high, which misses our bar of 25%. In amorphous InGaZnO₄, HSE06's diffusivity (a geometric mean of eight cells) was off from four measured ones by a factor of 12 (from the logarithms' root mean square), within the bar of 30, being about 12 times too low at 100 °C and 19 times too high at 400. Its activation energy was 54% (0.44 eV) over the slope through those four, which misses the bar of 25%, and the other methods' were 46 to 68% over. The search was widened after the first comparison, in which HSE06 had a factor of 14 and 61%. The four are from one study, by way of a later paper's figure, of films rich in H whose ratio we took to be 1:1:1, and don't lie on one line: deuterium's slope up to 200 °C is 0.89 eV, and H's from 300 °C is 1.29. In crystalline ZnO, where we set no bar as measured slopes disagree, HSE06's diffusivity at 300 °C was about 85 times two measured ones, which traps may lower. Models of films' anneals and transistors' drift that were built on like calculations have missed their tests against measurements.", "cell": {"atoms": "In24 Ga24 Zn24 O96", "side_Å": 12.92, "film's_density_g/cm³": 5.84}, "site": "cell 3, site 145, an O that was chosen at random, apart from its cell's others", "charges": [{"charge": "+1", "start": {"hydrogen_is": "a hydroxyl", "hydrogen": [{"nearest_O_Å": 0.978, "next_O_Å": 2.25, "between_those_O_Å": 3.1, "nearest_O's_metals": "Ga at 1.93 Å (4 O), Ga at 1.95 Å (5 O)", "Bader_charge_e": 0.62}]}, "search": "18 relaxations at neighbouring places, 24 NEBs and 28 saddles", "hops": [{"hop": "the proton moves to another O", "saddles_on_the_way": 1, "H_moves_Å": [1.15], "film's_change": {"furthest_move": "Zn by 0.38 Å", "bonds_made": "1 Zn–O"}, "saddle": {"its_unstable_mode_moves_most": "H", "hydrogen": [{"nearest_O_Å": 1.24, "next_O_Å": 1.28, "between_those_O_Å": 2.51, "nearest_O's_metals": "Ga at 1.87 Å (4 O), Ga at 2.11 Å (5 O), In at 2.23 Å (6 O)", "Bader_charge_e": 0.62}], "atoms_within_3.5_Å_of_the_moving_H_xyz": "H 0.00 0.00 0.00; O 0.99 0.20 -0.71; O -0.99 -0.05 0.80; Ga -0.15 0.85 2.22; Ga 0.29 0.62 -2.40; O 0.63 -2.46 -0.37; O 1.68 0.81 2.00; Ga 2.16 -1.55 -0.86; Ga -2.19 -1.43 1.39; Zn -1.08 -2.42 -1.41; O -0.60 2.18 -2.00; In 2.66 1.50 0.00; O -0.47 -1.02 -2.86; O -0.54 2.63 1.83; O -0.72 -2.48 2.25; O 3.42 -0.50 0.12", "imaginary_wavenumber_cm⁻¹": 1151}, "end": {"hydrogen_is": "a hydroxyl", "hydrogen": [{"nearest_O_Å": 0.985, "next_O_Å": 2.03, "between_those_O_Å": 3.01, "nearest_O's_metals": "Ga at 1.90 Å (4 O), Ga at 2.20 Å (5 O), In at 2.22 Å (6 O)", "Bader_charge_e": 0.62}]}, "end_over_the_start_eV": {"r²SCAN": 0.21, "HSE06": 0.24, "DD-PBE0": 0.25, "HISS": 0.29, "HSE06, relaxed": 0.24}, "barrier_eV": {"r²SCAN": 0.49, "HSE06": 0.53, "DD-PBE0": 0.55, "HISS": 0.64, "HSE06, relaxed": 0.53}, "barrier's_range_across_methods": {"eV": 0.15, "percent_of_their_mean": 28}, "zero-point_change_eV": -0.14, "rates": {"100 °C": {"prefactor_THz": 1200.0, "log10_of_the_rate_per_second": {"r²SCAN": 8.5, "HSE06": 8.0, "DD-PBE0": 7.7, "HISS": 6.5, "HSE06, relaxed": 8.0}, "range_in_decades": 2.0, "H's_rate_over_D's": 5.5}, "250 °C": {"prefactor_THz": 270.0, "log10_of_the_rate_per_second": {"r²SCAN": 9.8, "HSE06": 9.4, "DD-PBE0": 9.1, "HISS": 8.3, "HSE06, relaxed": 9.4}, "range_in_decades": 1.5, "H's_rate_over_D's": 3.3}, "400 °C": {"prefactor_THz": 130.0, "log10_of_the_rate_per_second": {"r²SCAN": 10.5, "HSE06": 10.2, "DD-PBE0": 10.0, "HISS": 9.3, "HSE06, relaxed": 10.2}, "range_in_decades": 1.1, "H's_rate_over_D's": 2.6}}}, {"hop": "the proton moves to another O", "saddles_on_the_way": 2, "H_moves_Å": [3.5], "film's_change": {"furthest_move": "O by 0.55 Å", "move_over_0.5_Å": "1 O", "bonds_broken": "1 Ga–O"}, "saddle": {"its_unstable_mode_moves_most": "H", "hydrogen": [{"nearest_O_Å": 1.14, "next_O_Å": 1.31, "between_those_O_Å": 2.42, "nearest_O's_metals": "Ga at 1.90 Å (5 O), Zn at 2.02 Å (4 O), Ga at 2.19 Å (5 O)", "Bader_charge_e": 0.61}], "atoms_within_3.5_Å_of_the_moving_H_xyz": "H 0.00 0.00 0.00; O -0.61 0.75 0.61; O 1.00 -0.64 -0.55; Zn 0.19 1.90 -0.86; Ga 0.29 -2.30 -0.14; Ga 2.37 0.08 0.50; Ga -0.21 -0.45 2.39; O -0.64 -2.05 1.50; O -1.65 -1.85 -0.95; O 1.65 -0.26 2.22; O 2.04 1.90 0.15; Ga -2.37 1.27 1.07; O -0.92 1.35 -2.39; In -1.98 -0.56 -2.62; O -1.85 0.44 2.84", "imaginary_wavenumber_cm⁻¹": 541}, "end": {"hydrogen_is": "a hydroxyl", "hydrogen": [{"nearest_O_Å": 0.983, "next_O_Å": 1.9, "between_those_O_Å": 2.87, "nearest_O's_metals": "Ga at 1.90 Å (5 O), Zn at 2.01 Å (5 O), Ga at 2.32 Å (5 O)", "Bader_charge_e": 0.6}]}, "end_over_the_start_eV": {"r²SCAN": 0.48, "HSE06": 0.46, "DD-PBE0": 0.46, "HISS": 0.46, "HSE06, relaxed": 0.45}, "barrier_eV": {"r²SCAN": 0.68, "HSE06": 0.69, "DD-PBE0": 0.7, "HISS": 0.73, "HSE06, relaxed": 0.69}, "barrier's_range_across_methods": {"eV": 0.05, "percent_of_their_mean": 7}, "zero-point_change_eV": -0.1, "rates": {"100 °C": {"prefactor_THz": 180.0, "log10_of_the_rate_per_second": {"r²SCAN": 5.1, "HSE06": 5.0, "DD-PBE0": 4.8, "HISS": 4.4, "HSE06, relaxed": 5.0}, "range_in_decades": 0.7, "H's_rate_over_D's": 3.3}, "250 °C": {"prefactor_THz": 68.0, "log10_of_the_rate_per_second": {"r²SCAN": 7.3, "HSE06": 7.2, "DD-PBE0": 7.1, "HISS": 6.8, "HSE06, relaxed": 7.2}, "range_in_decades": 0.5, "H's_rate_over_D's": 2.4}, "400 °C": {"prefactor_THz": 41.0, "log10_of_the_rate_per_second": {"r²SCAN": 8.5, "HSE06": 8.5, "DD-PBE0": 8.4, "HISS": 8.1, "HSE06, relaxed": 8.5}, "range_in_decades": 0.4, "H's_rate_over_D's": 2.0}}}, {"hop": "the proton moves to another O", "saddles_on_the_way": 1, "H_moves_Å": [2.3], "film's_change": {"furthest_move": "Zn by 0.38 Å", "bonds_broken": "1 Zn–O", "bonds_made": "1 Zn–O"}, "saddle": {"its_unstable_mode_moves_most": "H", "hydrogen": [{"nearest_O_Å": 1.206, "next_O_Å": 1.33, "between_those_O_Å": 2.52, "nearest_O's_metals": "Ga at 1.88 Å (5 O), Ga at 1.94 Å (4 O)", "Bader_charge_e": 0.61}], "atoms_within_3.5_Å_of_the_moving_H_xyz": "H 0.00 0.00 0.00; O 0.47 0.21 1.09; O -0.76 -0.44 -1.00; Ga -0.39 -1.26 1.90; Zn 1.01 -2.18 -0.97; O -2.34 -0.84 1.10; O -0.35 -2.67 0.59; In -2.68 0.56 -0.52; O -1.61 2.41 -0.32; Zn -0.38 -0.72 -2.92; Zn -0.54 2.70 1.27; O 1.57 -0.76 -2.48; Ga 1.69 1.03 2.36; Zn -0.42 2.30 -2.12; O 1.37 2.42 -1.61; Ga 2.33 0.91 -2.06; In -2.23 -2.42 -0.38; O 2.65 -2.10 0.06; O 3.33 0.55 -0.60", "imaginary_wavenumber_cm⁻¹": 1230}, "end": {"hydrogen_is": "a hydroxyl", "hydrogen": [{"nearest_O_Å": 0.972, "next_O_Å": 2.3, "between_those_O_Å": 3.22, "nearest_O's_metals": "Zn at 1.97 Å (4 O), In at 2.24 Å (6 O), In at 2.33 Å (6 O)", "Bader_charge_e": 0.58}]}, "end_over_the_start_eV": {"r²SCAN": 0.14, "HSE06": 0.15, "DD-PBE0": 0.15, "HISS": 0.16, "HSE06, relaxed": 0.15}, "barrier_eV": {"r²SCAN": 0.88, "HSE06": 0.94, "DD-PBE0": 0.96, "HISS": 1.07, "HSE06, relaxed": 0.94}, "barrier's_range_across_methods": {"eV": 0.19, "percent_of_their_mean": 20}, "zero-point_change_eV": -0.16, "rates": {"100 °C": {"prefactor_THz": 7700.0, "log10_of_the_rate_per_second": {"r²SCAN": 4.0, "HSE06": 3.2, "DD-PBE0": 2.9, "HISS": 1.4, "HSE06, relaxed": 3.2}, "range_in_decades": 2.6, "H's_rate_over_D's": 7.6}, "250 °C": {"prefactor_THz": 1200.0, "log10_of_the_rate_per_second": {"r²SCAN": 6.6, "HSE06": 6.1, "DD-PBE0": 5.8, "HISS": 4.8, "HSE06, relaxed": 6.0}, "range_in_decades": 1.8, "H's_rate_over_D's": 3.7}, "400 °C": {"prefactor_THz": 530.0, "log10_of_the_rate_per_second": {"r²SCAN": 8.1, "HSE06": 7.7, "DD-PBE0": 7.5, "HISS": 6.7, "HSE06, relaxed": 7.7}, "range_in_decades": 1.4, "H's_rate_over_D's": 2.7}}}]}, {"charge": "−1", "start": {"hydrogen_is": "H on metal", "hydrogen": [{"nearest_O_Å": 2.64, "its_metals": "Ga at 1.60 Å (3 O), Zn at 1.77 Å (3 O)", "Bader_charge_e": -0.43}]}, "search": "22 relaxations at neighbouring places, 28 NEBs and 42 saddles", "hops": [{"hop": "H moves among the metals", "saddles_on_the_way": 3, "at_the_highest": "a rearrangement on the way", "H_moves_Å": [1.82], "film's_change": {"furthest_move": "O by 1.66 Å", "move_over_0.5_Å": "4 O and 1 Zn", "bonds_broken": "1 In–O and 1 Ga–O", "bonds_made": "1 In–O, 1 Ga–O and 1 Zn–O"}, "saddle": {"its_unstable_mode_moves_most": "O", "hydrogen": [{"nearest_O_Å": 2.498, "its_metals": "Ga at 1.66 Å (3 O), Zn at 1.71 Å (3 O)", "Bader_charge_e": -0.41}], "moving_O's_metals": "Zn at 1.89 Å (4 O), Zn at 1.93 Å (3 O), In at 2.38 Å (6 O)", "atoms_within_3.5_Å_of_the_moving_O_xyz": "O 0.00 0.00 0.00; Zn 0.95 0.81 1.42; Zn -1.72 -0.85 0.22; Ga 0.53 -2.28 0.35; In 1.00 1.64 -1.41; H -0.90 -2.02 1.15; O 2.38 1.04 0.02; O 1.81 -2.32 -1.02; O -0.91 1.72 -2.45; O -3.19 0.37 -0.03; O 1.94 0.22 -2.66; O 0.34 2.73 1.90; In 3.11 -0.66 -1.09; O -2.15 -2.29 -1.31", "imaginary_wavenumber_cm⁻¹": 109}, "end": {"hydrogen_is": "H on metal", "hydrogen": [{"nearest_O_Å": 2.469, "its_metals": "Zn at 1.63 Å (4 O), In at 2.10 Å (5 O)", "Bader_charge_e": -0.44}]}, "end_over_the_start_eV": {"r²SCAN": 0.17, "HSE06": 0.12, "DD-PBE0": 0.12, "HISS": 0.15}, "barrier_eV": {"r²SCAN": 0.33, "HSE06": 0.36, "DD-PBE0": 0.39, "HISS": 0.49}, "barrier's_range_across_methods": {"eV": 0.16, "percent_of_their_mean": 42}, "zero-point_change_eV": -0.04, "other_saddles_that_slow_it": [{"over_r²SCAN's_highest_eV": {"r²SCAN": -0.03, "HSE06": -0.07, "DD-PBE0": -0.07, "HISS": -0.09}, "imaginary_wavenumber_cm⁻¹": 65, "zero-point_change_eV": -0.04, "prefactor_THz": {"100 °C": 8.3, "250 °C": 7.0, "400 °C": 6.4}}, {"over_r²SCAN's_highest_eV": {"r²SCAN": -0.06, "HSE06": -0.11, "DD-PBE0": -0.12, "HISS": -0.14}, "imaginary_wavenumber_cm⁻¹": 125, "zero-point_change_eV": -0.05, "prefactor_THz": {"100 °C": 11.0, "250 °C": 8.2, "400 °C": 7.2}}], "rates": {"100 °C": {"prefactor_THz": 20.0, "log10_of_the_rate_per_second": {"r²SCAN": 8.5, "HSE06": 8.3, "DD-PBE0": 8.0, "HISS": 6.6}, "range_in_decades": 1.9, "H's_rate_over_D's": 1.0}, "250 °C": {"prefactor_THz": 17.0, "log10_of_the_rate_per_second": {"r²SCAN": 9.6, "HSE06": 9.5, "DD-PBE0": 9.3, "HISS": 8.4}, "range_in_decades": 1.3, "H's_rate_over_D's": 1.0}, "400 °C": {"prefactor_THz": 16.0, "log10_of_the_rate_per_second": {"r²SCAN": 10.2, "HSE06": 10.2, "DD-PBE0": 10.0, "HISS": 9.3}, "range_in_decades": 0.9, "H's_rate_over_D's": 1.0}}, "notes": ["At the end, relaxing in HSE06 led to another structure, with a move of 0.8 Å, so that has no value.", "Its rates, and H's over D's (in r²SCAN), count the other saddles given too, while the barrier and the prefactor beside them are those of r²SCAN's highest alone. A height over it is from single points at both saddles, as the search left them, with spin tested only at a narrow gap."]}, {"hop": "from H on metal to a hydroxyl", "saddles_on_the_way": 3, "H_moves_Å": [3.92], "film's_change": {"furthest_move": "O by 2.38 Å", "move_over_0.5_Å": "3 O, 2 Ga and 2 Zn", "bonds_broken": "1 In–O, 2 Ga–O and 1 Zn–O", "bonds_made": "2 Ga–O and 3 Zn–O"}, "saddle": {"its_unstable_mode_moves_most": "H", "hydrogen": [{"nearest_O_Å": 1.477, "its_metals": "Ga at 1.96 Å (3 O), Zn at 2.09 Å (2 O)", "Bader_charge_e": 0.08}], "atoms_within_3.5_Å_of_the_moving_H_xyz": "H 0.00 0.00 0.00; O -0.03 0.03 -1.48; Ga 0.94 -1.15 1.28; Zn -1.02 0.50 1.75; Ga -0.93 -1.57 -1.67; O -2.00 -1.51 -0.23; O 2.35 -1.26 0.02; Ga -1.02 1.51 -2.36; O -0.45 2.75 -1.09; O 2.44 1.41 -1.40; Ga 1.62 0.41 -2.67; O 0.38 -2.95 1.11; O -2.65 1.41 1.27; O -2.75 1.25 -1.39; O 2.38 1.94 1.32; In 1.56 2.98 -0.25; O 0.39 -2.82 -1.94; Zn -3.46 -0.18 -0.13", "imaginary_wavenumber_cm⁻¹": 1312}, "end": {"hydrogen_is": "a hydroxyl", "hydrogen": [{"nearest_O_Å": 1.002, "next_O_Å": 1.69, "between_those_O_Å": 2.59, "nearest_O's_metals": "Ga at 1.83 Å (4 O), Ga at 1.86 Å (5 O)", "Bader_charge_e": 0.65}], "trapped_electrons": {"of_the_highest_filled_level": "Ga with 3 O has 21% (and gains 0.74 e), Zn with 3 O has 18% (and gains 0.44 e)", "closest_of_those_metals": "Ga–Zn at 2.47 Å, against 3.02 in the perfect film"}}, "end_over_the_start_eV": {"r²SCAN": -0.24, "HSE06": -0.23, "DD-PBE0": -0.2, "HISS": 0.0}, "barrier_eV": {"r²SCAN": 1.21, "HSE06": 1.3, "DD-PBE0": 1.34, "HISS": 1.57}, "barrier's_range_across_methods": {"eV": 0.36, "percent_of_their_mean": 27}, "zero-point_change_eV": -0.12, "rates": {"100 °C": {"prefactor_THz": 1600.0, "log10_of_the_rate_per_second": {"r²SCAN": -1.1, "HSE06": -2.3, "DD-PBE0": -2.9, "HISS": -6.0}, "range_in_decades": 4.8, "H's_rate_over_D's": 5.0}, "250 °C": {"prefactor_THz": 350.0, "log10_of_the_rate_per_second": {"r²SCAN": 2.9, "HSE06": 2.0, "DD-PBE0": 1.6, "HISS": -0.5}, "range_in_decades": 3.5, "H's_rate_over_D's": 2.5}, "400 °C": {"prefactor_THz": 200.0, "log10_of_the_rate_per_second": {"r²SCAN": 5.3, "HSE06": 4.6, "DD-PBE0": 4.3, "HISS": 2.6}, "range_in_decades": 2.7, "H's_rate_over_D's": 2.0}}}], "notes": ["At the start, relaxing in HSE06 led to another structure, with a move of 0.7 Å, so that has no value."]}], "note_on_the_runs": "A run of rough relaxations has up to four, with the time of all and the steps of the longest.", "run_times": ["rough r²SCAN relaxations of a search, in our DFT code (169 atoms): 361 s on 4 vCPUs (AMD EPYC).", "rough r²SCAN relaxations of a search, in our DFT code, 10 runs (169 atoms): 103 to 386 s each on 8 vCPUs (AMD EPYC).", "rough r²SCAN bands, with their saddles and descents, in our DFT code, 52 runs (169 atoms): 115 to 2,339 s each on 8 vCPUs (AMD EPYC, Intel Xeon).", "r²SCAN saddle search and single point, in our DFT code, 5 runs (169 atoms): 245 to 317 s each on 8 vCPUs (AMD EPYC).", "single points in HSE06, DD-PBE0, HISS, with the search for lower states, in our DFT code, 10 runs (169 atoms): 38 to 73 s each on one H200.", "HSE06 saddle search and single point, in our DFT code (169 atoms): 31 s on one H100.", "r²SCAN relaxation and single point, in our DFT code, 5 runs (169 atoms): 226 to 299 s each on 8 vCPUs (AMD EPYC).", "HSE06 relaxation and single point, in our DFT code, 5 runs (169 atoms): 20 to 34 s each on one H200.", "the whole cell's rough r²SCAN force constants, by finite differences, in our DFT code, 7 runs (169 atoms): 162 to 191 s each on one H200.", "HSE06 saddle search and single point, in our DFT code, 4 runs (169 atoms): 28 to 35 s each on one H200.", "the whole cell's rough r²SCAN force constants, by finite differences, in our DFT code, 2 runs (169 atoms): 178 to 202 s each on one H100.", "single points in r²SCAN, HSE06, DD-PBE0, HISS, with the search for lower states, in our DFT code, 3 runs (169 atoms): 41 to 58 s each on one H100."]}